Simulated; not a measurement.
{"property": "core-level binding energies and their shifts (XPS)", "surface": "Si(100)-(2×1), with one OH and one H on each dimer, and every OH on the same side of the row", "species": "MoO2Cl2 (dichlorodioxomolybdenum), after a reaction on the surface. 1 of its O is bonded to 1 Si of the surface; its Mo is bonded to 1 Si of the surface. It has gone into one of the slab's bonds. Within the slab 1 Si–Si bond opened.", "structure_from": "r²SCAN+rVV10 in our DFT code relaxed it, after a search with a learned potential. That search was for the whole adsorbate and met this product on the way, so other products may lie lower, and the barrier to it wasn't calculated. In that functional it lies at -1.41 eV from the clean slab and the free adsorbate.", "series": ["Core levels of the products of the adsorption of compounds of Mo on Si(100)-(2×1), with one OH and one H on each dimer, and every OH on the same side of the row, changing the ligands", "Core levels of the products of the adsorption of MoO2Cl2 on the hydroxylated (100) faces of Si and Ge, changing the share of Ge", "Core levels of the products of the adsorption of MoO2Cl2 on Si(100), changing how the surface is ended"], "slab": "The slab was cut from the bulk crystal, with 7 atomic layers and an H-capped back. The lowest 2 layers and their H are held. The best arrangements from annealing with the learned potential PET-MAD-S were at most 0.01 eV lower in DFT. Here its cell has 56 Si, 24 H, 6 O, Mo and 2 Cl in all, on 1.18 nm², which makes 0.85 of the added species per nm². The clean face is metastable, as a rearranged form of a slab of 84 atoms lies about 0.8 eV lower in r²SCAN+rVV10.", "definition": "A binding energy is the energy that takes one electron out of that atom's core shell, with the other electrons relaxed and the nuclei held, as in the main line of an X-ray photoelectron spectrum (XPS). It counts from the clean face's vacuum level, with the substrate's own lines held where they are on the clean face, as spectra are aligned in practice. A measured spectrum counts from the sample's Fermi level, and so lies several eV lower, so it's the distances between the lines here, the substrate's included, that compare with one. A shift is this line less the other, so that a positive one is a higher binding energy. Its initial-state part is the change in the depth of the shell's Kohn–Sham level without a hole, and its final-state part is the rest, which is negative where the hole is better screened. Satellites, multiplets and vibrations are left out.", "method": "Plane-wave PAW DFT in VASP 6.6.1, in r²SCAN, HSE06 and PBEsol, all on that one structure, with a cutoff of 450 eV, real-space projectors, Gaussian smearing of 0.05 eV, a shifted 2×2 mesh, and the Coulomb kernel cut off across the vacuum. The PAW files are Si_GW, H, O, Mo_sv and Cl_GW. Each energy is the difference of two self-consistent total energies, with and without the hole (ΔSCF). The hole is spherical and has no spin, and the rest of the core is frozen. The runs have no spin. The electron leaves the slab. Our own classical correction turns the thin slab, with a hole in every cell, into a thick solid with one hole. It treats the hole as a charge in a layered dielectric (after Komsa and Pasquarello, Phys. Rev. Lett. 110, 095505, 2013), whose permittivity is the slab's own answer to a field in r²SCAN. With a hole the bands' fillings are held, with few or no empty bands, so VASP's warnings of too few bands and of their order are expected. The energy is minimised until a step gains under 3 meV, or for at most 16 steps (twice, if those still gain over 30), in PBEsol from the ground state's orbitals, and then in each other functional from the last one's. That aims at the state which grows out of the ground state, though where the hole pulls an empty level down, electrons can drift into it. HSE06 took one point of that mesh, plus r²SCAN's change from there to the whole mesh. Charges are Bader's, from critic2, and count the hole's own. They're only a rough guide to a shift, since a hole makes its atom's basin swell, and the border between two atoms of one element moves easily. So a species' gain of Bader electrons overstates what the hole draws from the slab, most of all where its atom is bonded to the surface. A bond here is a distance within about 0.4 Å of the sum of two covalent radii.", "scale": "", "known_errors": "Our lab check was on bare and ended faces of Si, Ge, diamond and SiC, small organic molecules on Si and Ge, and bare III–V faces. r²SCAN missed 31 measured shifts between two lines of one element in one sample by 0.12 eV on average, or 25% of their mean size (HSE06 by 0.12 eV and PBEsol by 0.14 eV), and by 0.6 at most, and had the right sign in 24 of the 25 of 0.2 eV or more. It missed 6 distances between lines of unlike elements by 0.17 eV on average, or 0.06% (HSE06 by 0.16 eV and PBEsol by 0.24 eV), and by 0.3 at most. In a change of those from one species or surface to another it missed by 0.23 eV, or 25% of the changes' mean size. That met our own marks. It had no case like this one, with such a species on this sort of substrate, so these values' errors may be larger. A transition metal's own line in a compound is less sure: r²SCAN missed 6 measured shifts of Ti, Cr, Fe and Co between gases by 0.45 eV on average, or 18% (HSE06 by 0.30 eV). The scale of Mo is set in a metallic crystal, and carries over to other materials less well. On such scales r²SCAN's binding energies of gases were off from measurements by -0.1 to +0.1 eV for Sn, -1.2 to -0.3 eV for Ti, -1.1 to -0.3 eV for Cr, +0.3 to +0.4 eV for Fe and +0.2 to +0.9 eV for Co (at most 0.3%), and no other element was tested. A distance between such a line and another element's has that error too, and shifts between like compounds should be surer. On the molecules by which we chose the PAW files, r²SCAN's shifts differed on average from those of all-electron PySCF, whose whole core relaxes, by 0.17 eV for Mo (3%; 4 molecules; 0.04 eV in the final-state part alone), 0.03 eV for O (2%; 8 molecules; 0.05 eV in the final-state part alone), 0.09 eV for Cl (3%; 7 molecules; 0.03 eV in the final-state part alone) and 0.18 eV for Si (7%; 6 molecules; 0.11 eV in the final-state part alone). In tests on a few insulators and semiconductors, a line moved by 0.03 eV on average and 0.16 at most with the holes twice as far apart, at the same coverage (21 holes, in PBEsol); by 0.03 eV on average and 0.10 at most with a thicker slab (9 holes, in PBEsol); by 0.01 eV on average and 0.08 at most with a finer k-mesh (15 holes, in PBEsol); by 0.03 eV on average and 0.13 at most with a cutoff of 600 eV and exact projectors (9 holes, in r²SCAN). No shift of a surface species from a free molecule was checked against measurements, and such a one also has the error of the face's vacuum level. The lines are for this coverage, and include the field of the species in the other cells. In three PBEsol tests outside metals, a quarter of the coverage moved a line by 0.14 to 0.37 eV, or 14 to 27% of the species' change to the vacuum level. A line also depends on its structure: bonds 0.02 Å shorter moved one molecule's Hf 4f by 0.22 eV.", "substrate": {"about": "Its own lines are of a hole on one atom near the clean slab's middle, which is only 6 Å under its outermost atoms, moved by their initial-state shifts to the mean of that element's atoms there.", "binding_energy_eV": {"Si 2p3/2": {"r²SCAN": 103.57, "HSE06": 103.68, "PBEsol": 103.71}}, "standard_deviation_of_those_atoms'_levels_in_r²SCAN_eV": {"Si": 0.15}, "electronic_permittivity_in_the_slab's_middle_in_r²SCAN": 12.1, "change_of_the_vacuum_level_from_the_clean_face's_in_r²SCAN_eV": 0.74}, "lines": [{"line": "Mo 3d5/2", "atom": "Mo1", "which_is": "Mo in Cl2MoO2, bonded to 2 O and 2 Cl, and to Si of the surface", "atoms_like_it_with_itself": 1, "bond_lengths_ang": {"O": [1.66, 1.85], "Cl": [2.33, 2.35], "surface Si": [2.59]}, "height_over_the_clean_face's_outermost_heavy_atom_ang": 0.7, "doubt": "Its energy was slow to settle, probably as electrons drifted into a level that the hole pulls down. So every functional's value may include some or all of that transfer, and a measured line may be split, or lie higher. The functionals differ by over 1 eV, which is far more than usual.", "binding_energy_eV": {"r²SCAN": 235.0, "HSE06": 235.79, "PBEsol": 234.53}, "shifts": [{"from": "free MoO2Cl2's Mo bonded to 2 O and 2 Cl", "eV": {"r²SCAN": -4.61, "HSE06": -4.49, "PBEsol": -4.61}, "initial-state_part_in_r²SCAN_eV": -0.77, "final-state_part_in_r²SCAN_eV": -3.84}], "in_r²SCAN": {"bader_charge_without_and_with_the_hole_e": [2.05, 1.64], "species'_gain_of_bader_electrons_with_the_hole": 0.96, "correction_for_the_hole's_images_already_included_eV": 2.37}}, {"line": "O 1s", "atom": "O2", "which_is": "O in Cl2MoO2, bonded to Mo, and to Si of the surface", "atoms_like_it_with_itself": 1, "bond_lengths_ang": {"Mo": [1.85], "surface Si": [1.67]}, "height_over_the_clean_face's_outermost_heavy_atom_ang": -0.4, "doubt": "Its energy was slow to settle, probably as electrons drifted into a level that the hole pulls down. So every functional's value may include some or all of that transfer, and a measured line may be split, or lie higher. ", "binding_energy_eV": {"r²SCAN": 535.6, "HSE06": 535.78, "PBEsol": 535.64}, "shifts": [{"from": "free MoO2Cl2's O bonded to Mo", "eV": {"r²SCAN": -2.79, "HSE06": -2.66, "PBEsol": -2.83}, "initial-state_part_in_r²SCAN_eV": -0.56, "final-state_part_in_r²SCAN_eV": -2.23}], "in_r²SCAN": {"bader_charge_without_and_with_the_hole_e": [-1.3, -0.84], "species'_gain_of_bader_electrons_with_the_hole": 0.46, "correction_for_the_hole's_images_already_included_eV": 2.44}}, {"line": "Cl 2p3/2", "atom": "Cl3", "which_is": "Cl in Cl2MoO2, bonded to Mo", "atoms_like_it_with_itself": 2, "bond_lengths_ang": {"Mo": [2.35]}, "hydrogen_bonds": ["accepted from O, 2.60 Å from the H"], "height_over_the_clean_face's_outermost_heavy_atom_ang": 1.2, "doubt": "Its energy was slow to settle, probably as electrons drifted into a level that the hole pulls down. So every functional's value may include some or all of that transfer, and a measured line may be split, or lie higher. ", "binding_energy_eV": {"r²SCAN": 202.87, "HSE06": 203.05, "PBEsol": 202.88}, "shifts": [{"from": "free MoO2Cl2's Cl bonded to Mo", "eV": {"r²SCAN": -3.67, "HSE06": -3.54, "PBEsol": -3.69}, "initial-state_part_in_r²SCAN_eV": -1.33, "final-state_part_in_r²SCAN_eV": -2.34}], "in_r²SCAN": {"bader_charge_without_and_with_the_hole_e": [-0.54, 0.05], "species'_gain_of_bader_electrons_with_the_hole": 0.43, "range_of_the_like_atoms'_initial-state_shifts_from_this_one_eV": [0.0, 0.12], "correction_for_the_hole's_images_already_included_eV": 2.66}}, {"line": "O 1s", "atom": "O4", "which_is": "O in Cl2MoO2, bonded to Mo", "atoms_like_it_with_itself": 1, "bond_lengths_ang": {"Mo": [1.66]}, "height_over_the_clean_face's_outermost_heavy_atom_ang": 1.5, "doubt": "Its energy was slow to settle, probably as electrons drifted into a level that the hole pulls down. So every functional's value may include some or all of that transfer, and a measured line may be split, or lie higher. ", "binding_energy_eV": {"r²SCAN": 535.4, "HSE06": 535.6, "PBEsol": 535.43}, "shifts": [{"from": "free MoO2Cl2's O bonded to Mo", "eV": {"r²SCAN": -2.99, "HSE06": -2.84, "PBEsol": -3.04}, "initial-state_part_in_r²SCAN_eV": -0.32, "final-state_part_in_r²SCAN_eV": -2.67}], "in_r²SCAN": {"bader_charge_without_and_with_the_hole_e": [-0.72, -0.51], "species'_gain_of_bader_electrons_with_the_hole": 0.65, "correction_for_the_hole's_images_already_included_eV": 2.55}}, {"line": "Si 2p3/2", "atom": "Si5", "which_is": "surface Si bonded to H and 2 Si, and to Mo of the species", "atoms_like_it_with_itself": 1, "bond_lengths_ang": {"H": [1.49], "Si": [2.35, 2.36], "species Mo": [2.59]}, "height_over_the_clean_face's_outermost_heavy_atom_ang": -1.5, "binding_energy_eV": {"r²SCAN": 103.73, "HSE06": 103.96, "PBEsol": 103.77}, "shifts": [{"from": "the substrate's own line", "eV": {"r²SCAN": 0.16, "HSE06": 0.28, "PBEsol": 0.06}, "initial-state_part_in_r²SCAN_eV": 0.06, "final-state_part_in_r²SCAN_eV": 0.1}], "in_r²SCAN": {"bader_charge_without_and_with_the_hole_e": [0.66, -0.51], "correction_for_the_hole's_images_already_included_eV": 2.47}}, {"line": "Si 2p3/2", "atom": "Si6", "which_is": "surface Si bonded to O and 2 Si, and to O of the species", "atoms_like_it_with_itself": 1, "bond_lengths_ang": {"O": [1.64], "Si": [2.34, 2.35], "species O": [1.67]}, "height_over_the_clean_face's_outermost_heavy_atom_ang": -1.5, "binding_energy_eV": {"r²SCAN": 105.35, "HSE06": 105.47, "PBEsol": 105.28}, "shifts": [{"from": "the substrate's own line", "eV": {"r²SCAN": 1.78, "HSE06": 1.79, "PBEsol": 1.57}, "initial-state_part_in_r²SCAN_eV": 1.13, "final-state_part_in_r²SCAN_eV": 0.65}], "in_r²SCAN": {"bader_charge_without_and_with_the_hole_e": [1.54, 0.86], "correction_for_the_hole's_images_already_included_eV": 2.45}}], "agreement_of_the_functionals": {"shifts_whose_sign_they_agree_on": 5, "shifts_whose_sign_they_disagree_on": 0, "other_shifts_within_0.1_eV_of_zero_in_one_or_more": 1, "their_mean_span": "0.18 eV, or 7% of the shifts' mean size"}, "clean_face's_top_atoms'_binding_energies_in_r²SCAN_eV": ["O bonded to H and Si, 0.0 Å deep: 536.60", "Si bonded to O and 3 Si, 1.5 Å deep: 104.55", "Si bonded to H and 3 Si, 1.5 Å deep: 103.77", "Si bonded to 4 Si, 2.8 Å deep: 103.48"], "structure": {"about": "In Å, with z along the outward normal. The atoms with lines are numbered, and the rest of the species and the slab's nearest atoms follow.", "cell_ang": [[10.872, 0.0, 0.0], [0.0, 10.872, 0.0], [0.0, 0.0, 23.0]], "atoms": ["Mo1 0.00 0.00 0.00", "O2 -1.14 0.88 -1.15", "Cl3 2.16 -0.75 0.51", "O4 -0.91 -1.17 0.76", "Si5 0.80 -1.08 -2.21", "Si6 -2.06 1.82 -2.19", "Cl 0.52 1.92 1.21", "H 1.81 -2.16 -1.96", "O -3.09 2.70 -1.26", "H -2.73 3.41 -0.71", "H 0.69 3.90 -0.01", "Si -3.43 0.41 -3.47", "Si -0.81 -2.21 -3.48", "Si -0.65 3.18 -3.48", "Si 1.98 0.53 -3.46", "H 2.96 -3.04 -0.42", "H -2.22 -3.48 -0.85", "H 3.24 1.98 -0.83", "O 0.72 4.58 -0.70", "O 3.66 -3.67 -0.64", "H 5.53 -1.50 -0.22"]}, "run_times": ["the ground state of a slab in VASP, in PBEsol and then r²SCAN, with its answer to a field (89 atoms): 381 s on 16 vCPUs (Intel Xeon).", "the ground state of a slab in VASP, in PBEsol and then r²SCAN and then HSE06 (89 atoms): 620 s on 16 vCPUs (AMD EPYC).", "a core hole of a slab in VASP, in PBEsol and then r²SCAN, 6 runs (89 atoms): 228 to 516 s each on 16 vCPUs (AMD EPYC, Intel Xeon).", "a core hole of a slab in VASP, in PBEsol and then r²SCAN and then HSE06, 6 runs (89 atoms): 425 to 792 s each on 16 vCPUs (AMD EPYC)."]}